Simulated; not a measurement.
{"formula": "ZrPd6In5", "space_group": "Immm", "property": "electric field gradients and quadrupole couplings", "method": {"name": "r²SCAN", "program": "our DFT code", "known_error": "In our tests on 74 crystals, 83 quadrupole couplings of various elements lay typically 10% from the measured ones, and within 25% four times in five, though small ones can be far off."}, "notes": ["The gradients are for atoms at rest. Vzz is the tensor's principal value of largest size. A coupling is the size of eQVzz/h, for the isotope's tabulated quadrupole moment Q (Stone, IAEA, INDC(NDS)-0833, 2021). A site's number counts its element's sites in the structure's order.", "Spin–orbit coupling is left out, which can move the gradients at and beside In. In our tests it moved some heavy elements' by next to nothing, and Bi's in Bi₂Se₃ by over half."], "caution": "Some of these results are doubtful; see the notes after them.", "values": {"sites": {"Zr": {"Vzz_1e21_V_per_m2": 2.97, "asymmetry": 0.03, "isotope": "91Zr", "quadrupole_coupling_size_MHz": 12.6, "highest_NQR_line_MHz": 3.79}, "Pd1": {"Vzz_1e21_V_per_m2": -2.34, "asymmetry": 0.6, "isotope": "105Pd", "quadrupole_coupling_size_MHz": 37.4, "highest_NQR_line_MHz": 10.6}, "Pd2": {"Vzz_1e21_V_per_m2": 3.49, "asymmetry": 0.17, "isotope": "105Pd", "quadrupole_coupling_size_MHz": 55.6, "highest_NQR_line_MHz": 16.6}, "In1": {"Vzz_1e21_V_per_m2": -13.1, "asymmetry": 0.17, "Vzz_axis": "along b", "isotope": "115In", "quadrupole_coupling_size_MHz": 244, "highest_NQR_line_MHz": 40.6}, "In2": {"Vzz_1e21_V_per_m2": -0.79, "asymmetry": 0.45, "Vzz_axis": "along c", "isotope": "115In", "quadrupole_coupling_size_MHz": 14.7, "highest_NQR_line_MHz": 2.41}, "In3": {"Vzz_1e21_V_per_m2": 4.56, "asymmetry": 0.24, "Vzz_axis": "along b", "isotope": "115In", "quadrupole_coupling_size_MHz": 85.0, "highest_NQR_line_MHz": 14.1}}}, "structure": {"cell": {"a": 4.65, "b": 6.598, "c": 13.8}, "sites": [["Zr", "2a", 0, 0, 0], ["Pd", "4h", 0, 0.257, 0.5], ["Pd", "8l", 0, 0.2459, 0.1661], ["In", "2d", 0.5, 0, 0.5], ["In", "4i", 0, 0, 0.3343], ["In", "4j", 0.5, 0, 0.1648]], "relaxed_in": "r²SCAN", "starting_structure": "a calculated one from the Alexandria database"}, "ground_state": {"method": "r²SCAN", "program": "our DFT code", "energy_above_hull_meV_per_atom": 35, "magnetic_order": "none"}, "notes_on_the_results": {"notes": ["By Löwdin's projections, In1's p orbital along the axis of Vzz holds 0.96 electrons, and the two across it 0.70 each on average; In2's p orbital along the axis of Vzz holds 0.73 electrons, and the two across it 0.72 each on average; In3's p orbital along the axis of Vzz holds 0.70 electrons, and the two across it 0.79 each on average. These counts move charge from anions to cations, so they compare only between sites with like neighbours, and to about 0.03 electron. In our tests such counts followed large changes of a gradient, but not always those of about 10%.", "The gradient at Pd1 and Pd2 is what is left of large parts that cancel. In our repeats of gradients over 0.3 × 10²¹ V/m² that passed our other checks, our DFT code's and VASP's sizes differed by over a quarter at 3 of 36 sites of Pd and 12 of 55 of Pt.", "At Zr, Pd1 and Pd2, a coarser mesh of k-points may change the gradient by up to a quarter, or by 0.04 × 10²¹ V/m² where it is small."]}, "run_times": {"this_property": ["Our DFT code, r²SCAN single point with electric field gradients, 2 runs (12 atoms): 11 s (432 k-points) and 27 s (960 k-points) on 16 vCPUs.", "Our DFT code, r²SCAN single point (12 atoms, 432 k-points): 17 s on 16 vCPUs (AMD EPYC).", "Together these used 15 vCPU-minutes."]}}